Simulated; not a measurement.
{"formula": "(NH4)2OsBr6", "space_group": "I4/mmm", "property": "refractive index and optical absorption", "method": {"name": "r²SCAN+rVV10 by independent particles, moved to HSE06's gap, without excitons, local fields, phonons or spin–orbit coupling", "program": "dft", "known_error": "In our test on PbTe, whose gap spin–orbit coupling nearly closes, this method falsely made it a solar cell of 28% efficiency."}, "notes": ["Spin–orbit coupling, which is left out, may change the gap and this spectrum.", "The onsets share the error of HSE06's gap. In our one test on a magnet of a 4d or 5d metal HSE06's gap was about 2 eV wider than the measured one, and in 44 magnetic insulators of 3d metals it missed by 0.7 eV on average.", "The remaining notes are on the crystal's structure and ground state.", "Without a U, the gap in r²SCAN+rVV10 of a compound with moments on an open d shell can be several times too narrow.", "With spin–orbit coupling a gap in r²SCAN+rVV10 is usually too narrow, so it needn't be nearer the real one than the gap without.", "The magnetic orders were compared without spin–orbit coupling, which is strong on Os, and can change which is lowest.", "r²SCAN+rVV10 can choose the wrong magnetic order, or give one to a crystal that really has none."], "caution": "Some of these results are doubtful; see the notes after them.", "structure": {"cell": {"a": 7.435, "c": 9.803}, "sites": [["N", "4d", 0, 0.5, 0.25], ["H", "16n", 0, 0.3878, 0.3109], ["Os", "2a", 0, 0, 0], ["Br", "4e", 0, 0, 0.2507], ["Br", "8h", 0.2383, 0.2383, 0]], "relaxed_in": "r²SCAN+rVV10", "starting_structure": "a calculated one, made by putting other elements into a structure from the Materials Project or the Crystallography Open Database and relaxing it with the learned potential PET-OMat"}, "values": {"refractive_index_at_long_wavelengths": 2.12, "electronic_permittivity": 4.48, "refractive_index_at_589_nm": 2.38, "refractive_index_at_589_nm_by_polarisation": {"across c": 2.28, "along c": 2.56}, "birefringence_at_long_wavelengths": 0.123, "birefringence_at_589_nm": 0.28, "abbe_number": null, "onset_of_direct_absorption_at_1_per_μm_eV": 2.53, "onset_above_band_gap_eV": 1.2, "onset_of_direct_absorption_at_10_per_μm_eV": 2.56, "direct_absorption_at_589_nm_per_μm": 0.76, "efficiency_of_an_ideal_solar_cell_0.5_μm_thick_by_direct_absorption_percent": 9.0}, "ground_state": {"method": "r²SCAN+rVV10", "program": "dft", "energy_above_hull_meV_per_atom": 0, "magnetic_order": "antiferromagnetic", "kind_of_order_is_decided_in_this_method": false}, "notes_on_the_results": {"notes": ["Spin–orbit coupling takes much of r²SCAN+rVV10's gap, so this spectrum, which lacks it, may be far from the real one.", "Every transition is moved up by 1.09 eV, which makes the least direct gap 1.44 eV, as in HSE06. The band gap in HSE06 is 1.33 eV, and without phonons nothing is absorbed between the two.", "The transition across r²SCAN+rVV10's least direct gap is forbidden or nearly so: its Kane energy 2|p|²/m is under 0.01 eV. No transition at that point up to 3.0 eV higher has a mean Kane energy of 1 eV.", "Direct absorption that is under 1 per μm, but can still matter in a thick piece, begins at the least direct gap of 1.44 eV.", "Some polarisation reaches 1 per μm at 2.09 eV, but from 2.22 to 2.52 eV none does, and only at 2.53 eV do they all. By axis, it is first reached at 2.53 eV across c and 2.09 eV along c. In between, the strongest absorption falls back to 0.09 per μm, at 2.49 eV.", "Up to 8 eV, the mean ε₂, smoothed by 0.1 eV, has peaks of 5.0 at 2.6 eV, 3.5 at 3.1 eV, 3.4 at 5.0 eV and 3.3 at 6.8 eV.", "Light of 589 nm lies above the direct gap, so the index there is the real part of a complex one, which we haven't tested and which can change fast with the wavelength. The mean index rises by 1.1697 from 656 to 486 nm, for an Abbe number of 1.2, which doesn't count, since the crystal absorbs at or near those wavelengths.", "Sunlight (AM1.5G) offers 35.3 mA/cm² above the band gap of 1.33 eV, of which a film 500 nm thick on a mirror, with no reflection at its front, absorbs 9.8 by direct transitions. With only the radiative loss of a perfect absorber with that gap, a film's efficiency would be 9.0%. That is as uncertain as the absorption near the edge.", "The shift exceeds the gap that it corrects, so the strength of the absorption near the edge is uncertain. Where that absorption is strong, the index is uncertain too, even at long wavelengths. In a magnet one shift for all transitions is crude, and those within an ion's own shell, which colour many such crystals, are missing. If p, d or f levels of Os form a band edge, spin–orbit coupling mixes them, which can brighten a weak or forbidden transition, though not one that parity forbids, and can shrink the spread between polarisations.", "A weaker band lies below the main absorption, and the onset at 1 per μm may be either's.", "The remaining notes are on the crystal's structure and ground state.", "The crystal's relaxation began in space group Fm-3m with 17 atoms in the primitive cell, and didn't keep that symmetry.", "The magnetic order is undecided, since the states that were compared may fill their orbitals differently.", "Against the structure on which the magnetic orders were first compared, the lowest one's relaxation strains the crystal by up to 4.4% and shifts atoms by up to 0.08 Å."]}, "run_times": {"this_property": ["HSE06 single point with band energies (34 atoms, 3×3×3 k-mesh, bands at 5 k-points, spin-polarised): 86 s on 16 vCPUs (Intel Xeon).", "r²SCAN+rVV10 single point with independent-particle optics (34 atoms, 72 k-points, 197 bands, k·p interpolation between the k-points, spin-polarised): 1.7 min on 16 vCPUs (Intel Xeon).", "r²SCAN+rVV10 single point with independent-particle optics (34 atoms, 72 k-points, 1 k-point for the optics, 50 empty bands, spin-polarised): 27 s on 16 vCPUs (Intel Xeon).", "Together these used 58 vCPU-minutes."]}}